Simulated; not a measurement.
{"formula": "LaAg2Zn3", "space_group": "Cmcm", "property": "relaxed structure and formation energy", "method": {"name": "r²SCAN", "program": "dft", "known_error": "On alloys and other crystals with few anions or none in our tests, it missed measured formation enthalpies by 0.05 eV per atom and volumes by 1.5% on average. Its competing phases and elements may have used any of our builds. Put on one zero, their energies agreed within 0.13 meV per atom in nine of ten, but about one magnetic run in fifty ended in another state."}, "notes": ["A learned potential took the relaxation's first steps, and DFT finished it. No distortion of lower symmetry was looked for, except any that an order of spins or orbitals brings, so the crystal may be unstable against one.", "The hull is built from a list of measured and predicted phases of these elements, in the same method. Most of those were relaxed by a learned potential and then loosely by DFT, which in a few left the potential's cell as it was.", "In our tests the cohesive energies of 22 transition metals missed by 0.4 eV per atom on average, and a compound carries its elements' errors in proportion.", "The states at the Fermi level are averaged over about 0.1 eV.", "A label such as Zn1 counts that element's sites, in the structure's order.", "The formation energy is relative to double hcp La, fcc Ag and hcp Zn."], "caution": "Some of these results are doubtful; see the notes after them.", "structure": {"cell": {"a": 9.914, "b": 8.476, "c": 5.61}, "sites": [["La", "4c", 0, 0.178, 0.25], ["Ag", "8e", 0.2795, 0, 0], ["Zn", "4c", 0, 0.5602, 0.25], ["Zn", "8g", 0.1665, 0.7792, 0.25]], "relaxed_in": "r²SCAN", "before_relaxation": {"source": "a calculated one from the Alexandria database", "space_group": "Cmcm", "cell": {"a": 9.982, "b": 8.631, "c": 5.631}, "sites": [["La", "4c", 0, 0.1765, 0.25], ["Ag", "8e", 0.2763, 0, 0], ["Zn", "4c", 0, 0.5553, 0.25], ["Zn", "8g", 0.1629, 0.7791, 0.25]]}}, "values": {"formation_energy_eV_per_atom": -0.236, "energy_above_hull_meV_per_atom": 59, "cohesive_energy_eV_per_atom": 2.58, "band_gap_eV": 0.0, "states_at_fermi_level_per_eV_per_atom": 0.54, "unenhanced_sommerfeld_coefficient_mJ_per_K2_per_mol_of_atoms": 1.28, "density_g_per_cm3": 7.76, "volume_Å3_per_atom": 19.64, "magnetic_order": "none", "dimensions_of_bonding": 3, "is_polar": false, "nearest_neighbours_Å": {"Zn–Zn": 2.48, "Ag–Zn": 2.59, "La–Zn": 3.24}, "neighbours": {"La": "11 Zn at 3.24 to 3.76 Å, 8 Ag (4 at 3.45 and 4 at 3.77 Å) and 2 La at 4.12 Å", "Ag": "6 Zn (2 at 2.59, 2 at 2.65 and 2 at 2.80 Å), 2 Ag at 2.80 Å and 2 La at 3.45 Å", "Zn1": "4 Zn (2 at 2.48 and 2 at 2.98 Å), 4 Ag at 2.65 Å and 3 La (1 at 3.24 and 2 at 3.58 Å)", "Zn2": "1 Zn at 2.48 Å, 4 Ag (2 at 2.59 and 2 at 2.80 Å) and 4 La (2 at 3.27, 1 at 3.42 and 1 at 3.76 Å) [3 more Zn at 3.29 to 3.30 Å]"}, "lowest_mixture_of_other_formulas": [{"formula": "La3Zn22", "space_group": "I4_1/amd", "share_of_atoms": 0.498, "formation_energy_eV_per_atom": -0.314, "structure_is_from": "the Materials Project"}, {"formula": "La14Ag51", "space_group": "P-6", "share_of_atoms": 0.425, "formation_energy_eV_per_atom": -0.253, "structure_is_from": "the Materials Project"}, {"formula": "LaZn4", "space_group": "Cmcm", "share_of_atoms": 0.077, "formation_energy_eV_per_atom": -0.372, "structure_is_from": "the Materials Project"}], "energy_above_that_mixture_meV_per_atom": 57}, "notes_on_the_results": {"notes": ["The crystal lies 59 meV per atom above another structure of this formula, one from OQMD in space group P6/mmm. That structure has a formation energy of −0.294 eV per atom and 19.2 Å³ per atom, and is listed with 6 atoms in its primitive cell. On its own mesh of k-points, that structure's gap is zero in r²SCAN.", "No lower state came from starting with parallel or opposed spins."]}, "run_times": {"relaxation_and_ground_state": ["The learned potential PET-MAD, first guess at the structure, which DFT may not use (12 atoms): 11 s on 4 vCPUs (Intel Xeon).", "r²SCAN single point, 8 runs (12 atoms): from 15 s (160 k-points, light settings) to 66 s (160 k-points, spin-polarised, light settings) on 4 vCPUs (Intel Xeon), summing to 5.0 min.", "r²SCAN single point, 4 runs (24 atoms, spin-polarised, light settings): from 34 s to 45 s (both of those: 80 k-points) on 16 vCPUs (Intel Xeon), summing to 2.7 min.", "r²SCAN relaxation (12 atoms, 180 k-points, 7 steps): 21 s on 16 vCPUs (Intel Xeon).", "r²SCAN single point with band energies (12 atoms, 192 k-points, bands at 171 k-points): 19 s on 16 vCPUs (Intel Xeon).", "Together these used 75 vCPU-minutes."]}}